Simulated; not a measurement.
{"formula": "Rb2ZrCl6", "space_group": "Fm-3m", "property": "spin–orbit splittings at the band edges", "method": {"name": "r²SCAN with spin–orbit coupling", "program": "dft", "known_error": "In our tests on 11 semiconductors with no atom heavier than tellurium, r²SCAN's split-off energies were typically 5% under the measured ones (in Carrier and Wei, arXiv:cond-mat/0403409), while its gaps are usually too narrow, and its spin splittings have had only one test against measurement (Sakano et al., arXiv:1205.3005)."}, "notes": ["The bands, and so the gap, were made self-consistent with spin–orbit coupling, with no atom moved.", "The crystal has an inversion, which with time reversal keeps every level twofold, so no band's spins are split.", "The remaining notes are on the crystal's structure and ground state.", "The gap of a halide in r²SCAN+rVV10 is typically 25 to 35% too narrow, by our tests."], "values": {"r²SCAN_gap_without_the_coupling_eV": 3.96, "r²SCAN_gap_with_the_coupling_eV": 3.91, "valence_top_at": "Γ", "conduction_bottom_at": "Γ", "valence_spin_splitting_meV": 0, "valence_spin_splitting_coefficient_α_eV_Å": 0, "conduction_split_off_energy_eV": 0.08, "conduction_spin_splitting_meV": 0, "conduction_spin_splitting_coefficient_α_eV_Å": 0}, "structure": {"cell": {"a": 10.053}, "sites": [["Rb", "8c", 0.25, 0.25, 0.25], ["Zr", "4a", 0, 0, 0], ["Cl", "24e", 0.2454, 0, 0]], "relaxed_in": "r²SCAN+rVV10", "starting_structure": "a measured one from the Crystallography Open Database"}, "ground_state": {"method": "r²SCAN+rVV10", "program": "dft", "energy_above_hull_meV_per_atom": 0, "magnetic_order": "none"}, "notes_on_the_results": {"notes": ["Without the coupling, the valence edge at Γ is a threefold level. With it, the second pair of levels there lies under 1 meV lower than the first, and the third 66 meV lower. The closest fit to one threefold level has a split-off energy of 66 meV. That doesn't count as a value, since without the coupling another level lies only 239 meV beyond it, and may be among those pairs.", "Without the coupling, the conduction edge at Γ is a threefold level. With it, the edge there is fourfold, counting spins, and a twofold level lies 80 meV higher, which is the split-off energy."]}, "run_times": {"this_property": ["r²SCAN single point, 2 runs (9 atoms): 5 s (4×4×4 k-mesh) and 9 s (6×6×6 k-mesh) on 4 vCPUs (AMD EPYC).", "r²SCAN single point with band energies, 2 runs (9 atoms, 4×4×4 k-mesh): 6 s (bands at 2 k-points) and 7 s (bands at 20 k-points) on 4 vCPUs (AMD EPYC).", "r²SCAN+SOC single point with band energies (9 atoms, 4×4×4 k-mesh, with a search for the band edges over many further k-points): 7 s on 16 vCPUs (AMD EPYC).", "Together these used 3.7 vCPU-minutes."]}}